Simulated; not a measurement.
{"title": "On MgCl₂(10-14), one Mg atom takes 2 SCH₃ in exchange for the surface's halide", "sort": "ligand exchange", "process": "A model of a step in thermal atomic layer etching. Materials and reagents are varied systematically, so this pair needn't be a known or workable etch.", "surface": "MgCl₂(10-14). The reacting atom is one of the top Mg atoms, chosen for its low coordination. It starts with 5 Cl as neighbours, of which no Cl is terminal.", "notation": "Each energy is that of its equation's right side less the left, so it's negative where energy is released. What isn't in square brackets is a gas.", "series": [{"series": "On chlorides, heavier halides and chlorinated surfaces, a metal atom takes 2 SCH₃ in exchange for the surface's halide", "what_changes": "the surface", "here": "MgCl₂(10-14)"}, {"series": "On the (10-14) face of a dichloride of the CdCl₂ type, a metal atom takes 2 SCH₃ in exchange for the surface's halide", "what_changes": "the compound", "here": "MgCl₂"}, {"series": "On MgCl₂(10-14), one Mg atom takes 2 of an anionic ligand in exchange for the surface's halide", "what_changes": "the ligand", "here": "SCH₃"}, {"series": "On MgCl₂(10-14), one Mg atom takes one SCH₃ after another", "what_changes": "their number", "here": 2}, {"series": "On chlorides, heavier halides and chlorinated surfaces, a metal atom takes as many SCH₃ as its valence", "what_changes": "the surface", "here": "MgCl₂(10-14)"}], "method": {"slab": "The slab was cut from the crystal, at r²SCAN+rVV10's lattice, as a stoichiometric and nonpolar one whose ending the learned potential PET-MAD chose. Both its sides were relaxed in r²SCAN+rVV10 before its lowest atoms were held. For this record DFT relaxed all but the 18 held atoms of the slab's 72 (Mg₂₄Cl₄₈), in a periodic cell of 13.03 by 13.03 Å at 113° (1.56 nm²) that is 27.5 Å high.", "dft": "Plane-wave PAW DFT in our DFT code, with a cutoff of 570 eV (around which the plane waves fade out), the Γ point alone, Gaussian smearing of 0.02 eV and a dipole correction. Each gas is one molecule in a box, at the same cutoff. Structures were converged on r²SCAN+rVV10's own forces, to 0.03 eV/Å unless a doubt says otherwise, by our optimiser, in which a learned potential only chooses the next point. Each energy is then a single point with a search for lower electronic states, magnetic ones included. The values in HSE06-D3(BJ), rev-vdW-DF2, RPBE and ωB97M-V are such single points on r²SCAN+rVV10's structures, and not those methods' own minima or saddles. RPBE has no dispersion term, so can put a state that dispersion binds, as it does a large adsorbed molecule, far too high.", "search": "Each changed surface was searched with the potential PET-MAD-S 1.6, learned from r²SCAN without spin, with D3(BJ) added, in 144 to 480 relaxations from random starts, short hot dynamics, ligands placed anew and hops of anions. Only forms in which every ligand is whole and bonded to the reacting atom, and no other metal atom has moved by over 1.6 Å, were counted. Those counts include a deeper search, from new starts and with more moves of anions, for the surface with 2 SCH₃ on its Mg atom and 2 Cl fewer and the surface without its Mg atom and 2 Cl. The vacancy was also searched without the limit on moves, which gained 0.1 eV at most. Molecules' shapes and spins were searched with the learned potential OrbMol-v2. DFT relaxed the lowest one or few of each, and its own lowest is given. A lower form may exist.", "crystal": "The bulk crystal is MgCl₂ in the space group R-3m, relaxed in r²SCAN+rVV10, with a 7×7×7 mesh of k-points."}, "known_errors": ["This sort missed our check against the temperatures at which chlorosilanes and TiCl₄ begin to etch fluoride powders, which tests only an order. Over 17 cases, the energy of an atom's whole removal from one flat face in r²SCAN+rVV10 put 28 of 38 like pairs (74%) in the measured order, where the mark was 75% and chance gives 50%. Those cases rest on seven slabs, and no other ligand or sort of surface was tested.", "A search with twice the effort and another seed led DFT to a form of one of the changed surfaces over 0.1 eV lower in 11 of 46 repeated cases (by up to 1.33 eV). Those repeats were made without any deeper search. On halides, slabs with 1.5 to 2.1 times the atoms changed 12 cases' energies by 0.076 eV on average (2.1% of their mean size), and by at most 0.22. VASP, on the same structures and where it found the same total moments, changed 26 cases' energies by 0.035 eV on average (1.3% of their mean size), and by at most 0.18. A finer k-mesh changed 24 cases' energies by 0.007 eV on average (0.2% of their mean size), and by at most 0.08.", "With two or more ligands on the atom, one search alone can miss a far lower form. ", "Molecules and crystals passed our check of the changes between like cases, against measured or tabulated enthalpies, which include the vibrations that these energies lack. r²SCAN+rVV10's mean errors, with their shares of the enthalpies' mean size, were 0.17 eV (5%) for 19 sublimations of halides, 0.10 eV (9%) for 13 gaseous dimers and adducts, 0.31 eV (33%) for 9 gas reactions that each exchange two to four F for Cl (half of it from InF₃ alone) and 0.33 eV (35%) for 4 reactions that form gaseous acetylacetonates. In the first two groups its values mostly lie above the enthalpies. On r²SCAN+rVV10's structures the four shares were 4, 8, 50 and 52% in HSE06-D3(BJ); 11, 10, 39 and 46% in rev-vdW-DF2; 43, 42, 41 and 53% in RPBE; 4, 5, 35 and 24% in ωB97M-V.", "Energies are electronic ones, extrapolated to no smearing, with no zero-point, thermal or entropy terms and no spin–orbit coupling. They hold for this slab and coverage, and the slab's size wasn't varied for this case.", "These are differences between minima. No barrier was calculated, nor any decomposition of the ligands, and each gas is the one written molecule, though some would condense or form larger ones."], "values": [{"quantity": "energy to take up the last ligand from its acid", "definition": "[the surface with 1 SCH₃ on its Mg atom and 1 Cl fewer] + CH₃SH → [the surface with 2 SCH₃ on its Mg atom and 2 Cl fewer] + HCl", "eV": {"r²SCAN+rVV10": 0.69, "HSE06-D3(BJ)": 0.54, "rev-vdW-DF2": 0.65, "RPBE": 0.98, "ωB97M-V": 0.67}, "agreement": "The 4 methods with dispersion agree on the sign, and span 0.15 eV, or 22% of r²SCAN+rVV10's value. RPBE, without dispersion, has the same sign as r²SCAN+rVV10."}, {"quantity": "energy for the atom to leave with its ligands", "definition": "[the surface with 2 SCH₃ on its Mg atom and 2 Cl fewer] → [the surface without its Mg atom and 2 Cl] + Mg(SCH₃)₂", "eV": {"r²SCAN+rVV10": 3.91, "HSE06-D3(BJ)": 4.15, "rev-vdW-DF2": 3.53, "RPBE": 1.89, "ωB97M-V": 3.91}, "agreement": "The 4 methods with dispersion agree on the sign, and span 0.62 eV, or 16% of r²SCAN+rVV10's value. RPBE, without dispersion, has the same sign as r²SCAN+rVV10."}, {"quantity": "energy for the atom to leave as its plain halide", "definition": "[the starting surface] → [the surface without its Mg atom and 2 Cl] + MgCl₂", "eV": {"r²SCAN+rVV10": 3.39, "HSE06-D3(BJ)": 3.48, "rev-vdW-DF2": 3.07, "RPBE": 1.98, "ωB97M-V": 3.39}, "agreement": "The 4 methods with dispersion agree on the sign, and span 0.41 eV, or 12% of r²SCAN+rVV10's value. RPBE, without dispersion, has the same sign as r²SCAN+rVV10."}, {"quantity": "energy of the whole removal from this site", "definition": "[the starting surface] + 2 CH₃SH → [the surface without its Mg atom and 2 Cl] + Mg(SCH₃)₂ + 2 HCl", "eV": {"r²SCAN+rVV10": 5.22, "HSE06-D3(BJ)": 5.21, "rev-vdW-DF2": 4.77, "RPBE": 3.68, "ωB97M-V": 5.22}, "agreement": "The 4 methods with dispersion agree on the sign, and span 0.45 eV, or 9% of r²SCAN+rVV10's value. RPBE, without dispersion, has the same sign as r²SCAN+rVV10."}, {"quantity": "energy of the whole removal from the bulk crystal", "definition": "[one Mg atom's share of the bulk crystal] + 2 CH₃SH → Mg(SCH₃)₂ + 2 HCl", "eV": {"r²SCAN+rVV10": 4.54, "HSE06-D3(BJ)": 4.51, "rev-vdW-DF2": 4.12, "RPBE": 3.23, "ωB97M-V": 4.53}, "agreement": "The 4 methods with dispersion agree on the sign, and span 0.42 eV, or 9% of r²SCAN+rVV10's value. RPBE, without dispersion, has the same sign as r²SCAN+rVV10."}], "states": {"about": "All of these are r²SCAN+rVV10's, unless a key names another method. An atom's number is its place in the cell, and a bonded neighbour is any atom within about 1.3 times the sum of the covalent radii. A slab's gap and edges are those of the whole thin slab at its k-points, surface states and underside included, so they aren't the material's own. Where a molecule has no bound empty level, its LUMO is a state of its box. The dipole is the whole cell's, and is positive where its positive end is on top. Numbers differ from state to state. Positions are those of the reacting atom, its ligands and their bonded neighbours, or of the atoms around a vacancy, with the vacuum along +z.", "each": [{"state": "the starting surface", "formula": "Mg₂₄Cl₄₈", "bonded_neighbours_Å": {"Mg24": "Cl66 2.39, Cl61 2.39, Cl48 2.44, Cl58 2.56, Cl59 2.56"}, "bonds_that_tie_it_to_the_surface_Å": {"Mg24": [2.39, 2.39, 2.44, 2.56, 2.56]}, "bader_charges_e": {"Mg24": 1.74}, "gap_eV": {"r²SCAN+rVV10": 6.11, "HSE06-D3(BJ)": 6.69}, "band_edges_from_the_vacuum_eV": {"r²SCAN+rVV10": {"highest_filled": -7.84, "lowest_empty": -1.73}, "HSE06-D3(BJ)": {"highest_filled": -8.43, "lowest_empty": -1.74}}, "dipole_e_Å": 0.01, "positions_Å": "Mg24 9.83 1.74 13.87; Cl48 9.98 1.96 11.45; Cl58 9.31 4.24 13.98; Cl59 12.34 2.24 13.98; Cl61 10.53 -0.49 14.39; Cl66 7.51 1.51 14.39"}, {"state": "the surface with 1 SCH₃ on its Mg atom and 1 Cl fewer", "formula": "Mg₂₄CH₃SCl₄₇", "other_starts_relaxed_by_dft_lie_higher_by_eV": [0.02, 0.1], "bonded_neighbours_Å": {"Mg24": "Cl65 2.38, Cl60 2.42, Cl48 2.46, Cl58 2.60, S72 2.51"}, "bonds_that_tie_it_to_the_surface_Å": {"Mg24": [2.38, 2.42, 2.46, 2.6]}, "ligands'_bonds_to_metal_atoms_Å": ["SCH₃: S72–Mg15 2.50, S72–Mg20 2.54, S72–Mg24 2.51"], "rise_from_its_starting_place_Å": 0.0, "bader_charges_e": {"Mg24": 1.73, "S72": -0.94, "sum over the ligands": -0.83}, "gap_eV": {"r²SCAN+rVV10": 5.28, "HSE06-D3(BJ)": 5.82}, "dipole_e_Å": 0.1}, {"state": "the surface with 2 SCH₃ on its Mg atom and 2 Cl fewer", "formula": "Mg₂₄C₂H₆S₂Cl₄₆", "other_starts_relaxed_by_dft_lie_higher_by_eV": [0.02, 0.04, 0.11], "bonded_neighbours_Å": {"Mg24": "Cl59 2.41, Cl64 2.41, Cl48 2.48, S76 2.55, S71 2.55"}, "bonds_that_tie_it_to_the_surface_Å": {"Mg24": [2.41, 2.41, 2.48]}, "ligands'_bonds_to_metal_atoms_Å": ["SCH₃: S71–Mg15 2.49, S71–Mg20 2.54, S71–Mg24 2.55", "SCH₃: S76–Mg17 2.55, S76–Mg23 2.50, S76–Mg24 2.55"], "rise_from_its_starting_place_Å": 0.05, "bader_charges_e": {"Mg24": 1.72, "S71": -0.93, "S76": -0.93, "sum over the ligands": -1.66}, "gap_eV": {"r²SCAN+rVV10": 5.03, "HSE06-D3(BJ)": 5.57}, "band_edges_from_the_vacuum_eV": {"r²SCAN+rVV10": {"highest_filled": -6.47, "lowest_empty": -1.44}, "HSE06-D3(BJ)": {"highest_filled": -6.99, "lowest_empty": -1.42}}, "dipole_e_Å": 0.31, "positions_Å": "Mg15 12.90 -0.37 13.87; Mg17 9.44 4.45 11.57; Mg20 12.38 2.33 11.52; Mg23 6.70 3.64 13.84; Mg24 9.73 1.63 13.92; Cl48 9.90 1.98 11.47; Cl59 10.51 -0.64 14.14; Cl64 7.35 1.34 14.21; S71 12.25 2.03 14.05; C72 13.20 3.40 14.75; H73 12.81 4.33 14.34; H74 14.24 3.29 14.47; H75 13.10 3.40 15.83; S76 9.14 4.11 14.07; C77 9.59 5.26 15.40; H78 9.24 6.25 15.14; H79 10.67 5.26 15.53; H80 9.11 4.93 16.32"}, {"state": "CH₃SH", "formula": "CH₄S", "bonded_neighbours_Å": {"H1": "S2 1.34"}, "bader_charges_e": {"H1": -0.06, "S2": 0.02}}, {"state": "HCl", "formula": "HCl", "bonded_neighbours_Å": {"H1": "Cl2 1.28"}, "bader_charges_e": {"H1": 0.29, "Cl2": -0.29}}, {"state": "the surface without its Mg atom and 2 Cl", "formula": "Mg₂₃Cl₄₆", "bonded_neighbours_Å": {"Cl46": "Mg20 2.39, Mg17 2.39", "Cl63": "Mg23 2.30, Mg17 2.50", "Cl57": "Mg15 2.29, Mg20 2.50", "Mg17": "Cl46 2.39, Cl63 2.50, Cl49 2.51, Cl56 2.58, Cl44 2.59, Cl32 2.61", "Mg23": "Cl63 2.30, Cl62 2.34, Cl56 2.39, Cl54 2.40", "Mg15": "Cl57 2.29, Cl59 2.34, Cl47 2.39, Cl58 2.40", "Cl56": "Mg23 2.39, Mg14 2.50, Mg17 2.58", "Mg14": "Cl44 2.46, Cl31 2.47, Cl40 2.47, Cl56 2.50, Cl41 2.53, Cl54 2.54"}, "gap_eV": {"r²SCAN+rVV10": 5.61, "HSE06-D3(BJ)": 6.21}, "dipole_e_Å": 0.23, "positions_Å": "Mg14 6.40 6.47 11.41; Mg15 13.34 -0.01 13.90; Mg17 9.42 4.27 11.63; Mg23 6.79 4.21 13.86; Cl46 9.98 1.95 11.47; Cl56 6.86 4.01 11.48; Cl57 12.39 2.07 14.11; Cl63 9.07 4.16 14.10"}, {"state": "Mg(SCH₃)₂", "formula": "MgC₂H₆S₂", "bonded_neighbours_Å": {"Mg1": "S2 2.29, S7 2.29"}, "bader_charges_e": {"Mg1": 1.6, "S2": -0.81, "S7": -0.81}, "homo_lumo_gap_eV": {"r²SCAN+rVV10": 4.05, "HSE06-D3(BJ)": 4.53}, "positions_Å": "Mg1 8.97 8.86 9.63; S2 9.55 8.40 7.47; C3 9.33 6.58 7.34; H4 8.30 6.29 7.53; H5 9.58 6.31 6.32; H6 9.99 6.05 8.01; S7 8.38 9.32 11.80; C8 6.70 10.04 11.65; H9 6.00 9.34 11.18; H10 6.35 10.24 12.66; H11 6.71 10.97 11.09"}, {"state": "MgCl₂", "formula": "MgCl₂", "bonded_neighbours_Å": {"Mg1": "Cl3 2.17, Cl2 2.17"}, "bader_charges_e": {"Mg1": 1.7, "Cl3": -0.85}}]}, "run_times": ["r²SCAN+rVV10 relaxation in our DFT code, with the learned potential PET-MAD choosing the steps, 10 runs (69 to 80 atoms): 32 to 154 s each on 16 vCPUs (AMD EPYC, Intel Xeon).", "r²SCAN+rVV10 single point in our DFT code, with a search for lower electronic states, 10 runs (69 to 80 atoms): 41 to 271 s each on 16 vCPUs (AMD EPYC, AMD EPYC 9755, Intel Xeon).", "search for low forms with the learned potential PET-MAD and D3(BJ), 7 runs (69 to 80 atoms): 555 to 2,158 s each on 16 vCPUs (AMD EPYC, Intel Xeon).", "search for low forms with the learned potential PET-MAD and D3(BJ) (72 atoms): 711 s on 32 vCPUs (AMD EPYC).", "rev-vdW-DF2 single point in our DFT code, with a search for lower electronic states, 5 runs (69 to 80 atoms): 30 to 162 s each on 16 vCPUs (AMD EPYC, Intel Xeon).", "RPBE single point in our DFT code, with a search for lower electronic states, 5 runs (69 to 80 atoms): 20 to 52 s each on 16 vCPUs (AMD EPYC, Intel Xeon).", "HSE06-D3(BJ) single point in our DFT code, with a search for lower electronic states, 3 runs (69 to 72 atoms): 12 to 16 s each on one H200.", "ωB97M-V single point in our DFT code, with a search for lower electronic states, 3 runs (69 to 72 atoms): 26 to 29 s each on one H200.", "HSE06-D3(BJ) single point in our DFT code, with a search for lower electronic states (76 atoms): 367 s on 16 vCPUs (Intel Xeon 6975P-C).", "ωB97M-V single point in our DFT code, with a search for lower electronic states (76 atoms): 1,080 s on 16 vCPUs (AMD EPYC 9755).", "HSE06-D3(BJ) single point in our DFT code, with a search for lower electronic states (80 atoms): 19 s on one H100.", "ωB97M-V single point in our DFT code, with a search for lower electronic states (80 atoms): 38 s on one H100.", "search for a molecule's low forms with the learned potential OrbMol-v2, 4 runs (2 to 11 atoms): 8 to 15 s each on 8 vCPUs (AMD EPYC).", "r²SCAN+rVV10 relaxation of a molecule in our DFT code, with the learned potential OrbMol-v2 choosing the steps, 4 runs (2 to 11 atoms): 13 to 86 s each on 16 vCPUs (AMD EPYC).", "r²SCAN+rVV10 single point of a molecule in our DFT code, with a search for lower electronic states, 4 runs (2 to 11 atoms): 36 to 61 s each on 8 vCPUs (AMD EPYC).", "rev-vdW-DF2 single point of a molecule in our DFT code, with a search for lower electronic states, 4 runs (2 to 11 atoms): 21 to 55 s each on 8 vCPUs (AMD EPYC).", "RPBE single point of a molecule in our DFT code, with a search for lower electronic states, 4 runs (2 to 11 atoms): 9 to 31 s each on 8 vCPUs (AMD EPYC).", "HSE06-D3(BJ) single point of a molecule in our DFT code, with a search for lower electronic states, 4 runs (2 to 11 atoms): 17 to 76 s each on 8 vCPUs (AMD EPYC).", "ωB97M-V single point of a molecule in our DFT code, with a search for lower electronic states, 3 runs (2 to 6 atoms): 52 to 85 s each on 8 vCPUs (AMD EPYC).", "a run of our DFT code that needed more memory (11 atoms): 44 s on 8 vCPUs (AMD EPYC).", "ωB97M-V single point of a molecule in our DFT code, with a search for lower electronic states (11 atoms): 16 s on one H100.", "r²SCAN+rVV10 single point of the bulk crystal in our DFT code, with a search for lower electronic states (3 atoms): 4 s on 16 vCPUs (AMD EPYC).", "rev-vdW-DF2 single point of the bulk crystal in our DFT code, with a search for lower electronic states (3 atoms): 4 s on 16 vCPUs (AMD EPYC).", "RPBE single point of the bulk crystal in our DFT code, with a search for lower electronic states (3 atoms): 4 s on 16 vCPUs (AMD EPYC).", "HSE06-D3(BJ) single point of the bulk crystal in our DFT code, with a search for lower electronic states (3 atoms): 69 s on 16 vCPUs (AMD EPYC).", "ωB97M-V single point of the bulk crystal in our DFT code, with a search for lower electronic states (3 atoms): 16 s on one H200."]}